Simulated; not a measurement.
{"formula": "RbCrP2Se4S3", "space_group": "C2", "property": "magnetic ground state among collinear orders", "method": {"name": "r²SCAN+rVV10", "program": "dft", "known_error": "On insulators without a U in our tests, it told rightly whether a magnet has a net moment or is an antiferromagnet in 124 of 135, missed measured ordered moments by 0.4 μB on average, and gave an order to 9 of 22 that really have none. Its competing phases and elements may have used any of our builds. Put on one zero, their energies agreed within 0.13 meV per atom in nine of ten, but about one magnetic run in fifty ended in another state."}, "notes": ["The moments are spins alone, and a site's is that within a sphere whose radius is about 0.4 of its atom's shortest bond.", "Without a U, the gap in r²SCAN+rVV10 of a compound with moments on an open d shell can be several times too narrow."], "caution": "Some of these results are doubtful; see the notes after them.", "structure": {"cell": {"a": 8.738, "b": 9.989, "c": 6.547, "beta": 98.8}, "sites": [["Rb", "2a", 0, 0, 0], ["Cr", "2b", 0, 0.5407, 0.5], ["P", "4c", 0.2009, 0.1899, 0.5758], ["Se", "4c", 0.1454, 0.3668, 0.7441], ["Se", "4c", 0.184, 0.7141, 0.6947], ["S", "2b", 0, 0.0648, 0.5], ["S", "4c", 0.1611, 0.5641, 0.2352]], "relaxed_in": "r²SCAN+rVV10", "starting_structure": "a calculated one from the Open Quantum Materials Database"}, "values": {"magnetic_order": "antiferromagnetic", "kind_of_order_is_decided_in_this_method": true, "net_moment_μB_per_formula_unit": 0.0, "site_moments_μB": {"Cr": [2.76, -2.76]}, "list_of_orders": [{"order": "the ground state's order (spins opposed in none of the Cr–Cr pairs at 6.55 Å and all at 6.64 Å)", "energy_meV_per_magnetic_atom": -6.2}, {"order": "spins opposed in all of the Cr–Cr pairs at 6.55 Å and all at 6.64 Å", "energy_meV_per_magnetic_atom": -5.1}, {"order": "spins opposed in none of the Cr–Cr pairs at 6.55 Å and half at 6.64 Å", "energy_meV_per_magnetic_atom": -4.3}, {"order": "spins opposed in all of the Cr–Cr pairs at 6.55 Å and half at 6.64 Å", "energy_meV_per_magnetic_atom": -3.6}, {"order": "parallel spins", "energy_meV_per_magnetic_atom": 0}]}, "ground_state": {"method": "r²SCAN+rVV10", "program": "dft", "energy_above_hull_meV_per_atom": 1}, "notes_on_the_results": {"notes": ["By their coarse meshes of k-points, the list's energies can be several meV off.", "Spins are parallel out to 6.55 Å, and opposed in all of the Cr–Cr pairs at 6.64 Å and in none at 8.74 Å. The spins form alternating (010) layers, 5.0 Å apart. With its spins parallel, the net moment is 3.00 μB per formula unit, which counts the spin outside the spheres too.", "This is the lowest state found from seven collinear starts. The list's distances and energies, per Cr, are from rougher runs with fewer k-points, on the structure relaxed from parallel spins. With the full k-points, and relaxed only where that promised a gain, this state lies 6.2 meV per Cr below parallel spins. Relaxing this order promised next to no gain, so its structure is the one to which the parallel start relaxed. The list leaves out further states, from +0.2 up."]}}